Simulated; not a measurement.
{"formula": "Sc6As2TeSe3", "space_group": "C2/m", "property": "Bader charges", "method": {"name": "r²SCAN, with Bader's analysis of the density", "program": "our DFT code", "known_error": "In our tests on over 100 crystals, our DFT code's and VASP's mean charges of an element differed by 0.01 e in the median, and by about 0.3 e at most, in perchlorates, where our DFT code's match a calculation with all the electrons."}, "notes": ["Sites are numbered by element in the order of the structure's list, and are given only where an element's atoms differ by 0.05 e or more.", "A Bader charge is not an oxidation state: in a salt it's usually smaller, and in an alloy it also counts how the atoms share the space.", "Our own script averages the atoms' charges, and gives any maximum of the density on a bond between two like atoms of a non-metal or metalloid to those atoms.", "Electrons between the atoms, as in an electride, count as an atom's unless the density has a maximum there.", "The values leave out spin–orbit coupling."], "structure": {"cell": {"a": 17.082, "b": 3.916, "c": 7.863, "beta": 103.08}, "sites": [["Sc", "4i", 0.1716, 0, 0.5759], ["Sc", "4i", 0.1758, 0, 0.1075], ["Sc", "4i", 0.4928, 0, 0.7232], ["As", "4i", 0.3326, 0, 0.664], ["Te", "2a", 0, 0, 0], ["Se", "2c", 0, 0, 0.5], ["Se", "4i", 0.3374, 0, 0.1645]], "relaxed_in": "r²SCAN", "starting_structure": "a calculated one from the Alexandria database"}, "values": {"mean_charges_e": {"Sc": 1.61, "As": -1.9, "Te": -1.34, "Se": -1.5}, "charges_of_unlike_sites_e": {"Se1": -1.57, "Se2": -1.47}, "mean_basin_volumes_Å3": {"Sc": 11.6, "As": 30.5, "Te": 35.0, "Se": 30.2}}, "ground_state": {"method": "r²SCAN", "program": "our DFT code", "energy_above_hull_meV_per_atom": 37, "magnetic_order": "none"}, "run_times": {"this_property": ["Our DFT code, r²SCAN single point with Bader charges (12 atoms, 405 k-points): 19 s on 16 vCPUs (AMD EPYC)."]}}